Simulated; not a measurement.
{"formula": "CH3I", "space_group": "Pnma", "property": "relaxed structure and formation energy", "method": {"name": "r²SCAN+rVV10", "program": "dft", "known_error": "On molecular and organic crystals with hydrogen in our tests, none with a Hubbard U, it put 14 formation energies 0.1 eV per atom below their measured enthalpies, and made volumes 5% too small, on average. Its competing phases and elements may have used any of our builds. Put on one zero, their energies agreed within 0.13 meV per atom in nine of ten, but about one magnetic run in fifty ended in another state."}, "notes": ["A learned potential took the relaxation's first steps, and DFT finished it. No distortion of lower symmetry was looked for, except any that an order of spins or orbitals brings, so the crystal may be unstable against one.", "The values with spin–orbit coupling rest on a further run, with no atom moved. All the others leave it out.", "The hull is built from a list of measured and predicted phases of these elements, in the same method. Most of those were relaxed by a learned potential and then loosely by DFT, which in a few left the potential's cell as it was.", "The formation energy leaves out zero-point energy, which matters with so much hydrogen.", "The cohesive energy is relative to free atoms, and not to free molecules.", "An organic compound can lie far above the hull and still keep, since its bonds change only over high barriers.", "A label such as H1 counts that element's sites, in the structure's order.", "The formation energy is relative to graphite, H₂ molecules and solid I₂.", "Our list of phases has no other structure of this formula, so none was compared.", "In a crystal of molecules, the gap in r²SCAN+rVV10 was typically 35 to 45% narrower than by G₀W₀ in our tests.", "With spin–orbit coupling a gap in r²SCAN+rVV10 is usually too narrow, so it needn't be nearer the real one than the gap without."], "structure": {"cell": {"a": 4.478, "b": 6.838, "c": 9.814}, "sites": [["C", "4c", 0.1415, 0.25, 0.1076], ["H", "4c", 0.4008, 0.25, 0.4058], ["H", "8d", 0.2192, 0.1178, 0.1577], ["I", "4c", 0.3333, 0.25, 0.907]], "relaxed_in": "r²SCAN+rVV10", "before_relaxation": {"source": "a calculated one from the Materials Project", "space_group": "Pnma", "cell": {"a": 4.775, "b": 7.237, "c": 10.251}, "sites": [["C", "4c", 0.1458, 0.25, 0.1028], ["H", "4c", 0.4191, 0.25, 0.4098], ["H", "8d", 0.2179, 0.1241, 0.1517], ["I", "4c", 0.3321, 0.25, 0.9112]]}}, "values": {"formation_energy_eV_per_atom": -0.11, "energy_above_hull_meV_per_atom": 83, "cohesive_energy_eV_per_atom": 3.34, "band_gap_eV": 3.68, "gap_is_direct": false, "least_direct_gap_eV": 3.74, "density_g_per_cm3": 3.14, "volume_Å3_per_atom": 15.03, "magnetic_order": "none", "formation_energy_with_spin_orbit_eV_per_atom": -0.106, "band_gap_with_spin_orbit_eV": 3.57, "least_direct_gap_with_spin_orbit_eV": 3.59, "dimensions_of_bonding": 0, "is_polar": false, "nearest_neighbours_Å": {"C–H": 1.09, "C–I": 2.15}, "neighbours": {"C": "3 H at 1.09 Å and 1 I at 2.15 Å", "H1": "1 C at 1.09 Å", "H2": "1 C at 1.09 Å", "I": "1 C at 2.15 Å"}, "lowest_mixture_of_other_formulas": [{"formula": "CH4", "space_group": "I-43m", "share_of_atoms": 0.75, "formation_energy_eV_per_atom": -0.258, "structure_is_from": "the Materials Project"}, {"formula": "I2", "share_of_atoms": 0.2}, {"formula": "C", "share_of_atoms": 0.05}], "energy_above_that_mixture_meV_per_atom": 83}, "notes_on_the_results": {"notes": ["The strongest bonds, judged by their lengths, form separate CH₃I groups, and the shortest contact between those is H–H at 2.72 Å. Between atoms other than H it is C–C at 3.58 Å.", "No moments survive from a start with parallel spins.", "The band gap is indirect, from the zone-boundary point k = (0, 0.5, 0.5) to a point near k = (0.14, 0, 0). The least direct gap lies at a point near k = (0.1, 0, 0). Here k is in the reciprocal axes of the conventional cell."]}, "run_times": {"relaxation_and_ground_state": ["r²SCAN+rVV10 single point, 2 runs (20 atoms): 9 s (24 k-points) and 15 s (36 k-points, spin-polarised) on 4 vCPUs (Intel Xeon).", "r²SCAN+rVV10 relaxation, 2 runs (20 atoms): 5 s (120 k-points, 2 steps) and 8 s (36 k-points, 9 steps) on 16 vCPUs.", "r²SCAN+rVV10 single point with band energies, 2 runs (20 atoms, 36 k-points): 6 s (bands at 19 k-points) and 8 s (bands at 68 k-points) on 16 vCPUs (Intel Xeon).", "r²SCAN+rVV10+SOC single point with band energies, 2 runs (20 atoms, 24 k-points): 8 s (bands at 13 k-points) and 13 s (with a search for the band edges over many further k-points) on 16 vCPUs (Intel Xeon).", "Together these used 14 vCPU-minutes."]}}